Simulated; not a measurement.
{"formula": "ScRuGa2", "space_group": "P2_1/m", "property": "Mössbauer parameters", "of": {"nucleus": "99Ru"}, "method": {"name": "r²SCAN", "program": "dft", "known_error": "In our tests its isomer shifts missed 11 measured ones by 0.06 mm/s on average, of a range of 1.9."}, "notes": ["The parameters are for atoms at rest. Velocities are for the γ ray of 89.4 keV. The coupling is eQVzz, for the excited level's tabulated quadrupole moment Q of +231 mb (Stone, IAEA, INDC(NDS)-0833, 2021).", "The isomer shift is against Ru metal, from the density at the nucleus by a straight line that is fitted to the measured shifts of 11 sites. Four of those are complex ions, which we calculated in salts of our own choice. We haven't compared this nucleus's calculated couplings with measured ones."], "structure": {"cell": {"a": 4.375, "b": 6.071, "c": 5.165, "beta": 107.34}, "sites": [["Sc", "2e", 0.0541, 0.25, 0.1491], ["Ru", "2e", 0.8761, 0.25, 0.6028], ["Ga", "4f", 0.4149, 0.0451, 0.7318]], "relaxed_in": "r²SCAN", "starting_structure": "a calculated one from the Alexandria database"}, "values": {"sites": {"Ru": {"isomer_shift_mm_per_s": -0.33, "quadrupole_coupling_mm_per_s": -0.35, "Vzz_1e21_V_per_m2": -4.58, "asymmetry": 0.12, "Vzz_axis": "at 69° to its shortest bond (to Ga)"}}}, "ground_state": {"method": "r²SCAN", "program": "dft", "energy_above_hull_meV_per_atom": 24, "magnetic_order": "none"}, "notes_on_the_results": {"notes": ["By Löwdin's projections, Ru's d orbitals hold 7.53 electrons, and dxy + dx²−y² − (dxz + dyz)/2 − dz² is +0.04, with z along the axis of Vzz. These counts move charge from anions to cations, so they compare only between sites with like neighbours, and to about 0.03 electron. A positive imbalance makes Vzz more positive, but uneven p orbitals, which aren't counted, often outweigh it."]}, "run_times": {"this_property": ["r²SCAN single point with electric field gradients, 2 runs (8 atoms): 19 s (1,386 k-points) and 41 s (3,024 k-points) on 16 vCPUs (AMD EPYC).", "r²SCAN single point (8 atoms, 700 k-points): 15 s on 16 vCPUs (AMD EPYC).", "Together these used 20 vCPU-minutes."]}}